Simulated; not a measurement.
{"formula": "La2MgRh4Sb3", "space_group": "P-4m2", "property": "plasma frequency and Fermi velocity", "method": {"name": "r²SCAN", "program": "The DFT code and BoltzTraP2 26.3.1", "known_error": "In our tests on 28 metals, its plasma frequencies missed the measured ones by 13% in the median and were mostly too high, most of all in the magnets Fe and FeSn, at 1.7 and 2.6 times the measured."}, "notes": ["BoltzTraP2 interpolated the bands from 616 irreducible k-points. The sums over the Fermi surface are at 300 K, without spin–orbit coupling. The plasma frequency is Drude's, unscreened. All electrons are taken to have one mean free path λ, which isn't calculated. Correlations that make electrons heavier are left out."], "values": {"plasma_frequency_eV": 2.82, "rms_fermi_velocity_1e5_m_per_s": 3.53, "resistivity_times_mean_free_path_1e-16_ohm_m2": 24.4, "lowest_plasma_frequency_eV": 1.87, "highest_plasma_frequency_eV": 3.19, "resistivity_times_mean_free_path_along_best_axis_1e-16_ohm_m2": 19.1, "resistivity_times_mean_free_path_along_worst_axis_1e-16_ohm_m2": 55.1}, "structure": {"cell": {"a": 4.395, "c": 10.98}, "sites": [["La", "2g", 0, 0.5, 0.249], ["Mg", "1a", 0, 0, 0], ["Rh", "1c", 0.5, 0.5, 0.5], ["Rh", "1d", 0, 0, 0.5], ["Rh", "2g", 0, 0.5, 0.8662], ["Sb", "1b", 0.5, 0.5, 0], ["Sb", "2g", 0, 0.5, 0.6325]], "relaxed_in": "r²SCAN", "starting_structure": "a calculated one from the Alexandria database"}, "ground_state": {"method": "r²SCAN", "program": "dft", "energy_above_hull_meV_per_atom": 4, "magnetic_order": "none"}, "notes_on_the_results": {"notes": ["The plasma frequency is 3.19 eV in the ab plane and 1.87 along c, with a root mean square of 2.82. On their own k-mesh, these sums have 0.52 states per eV and atom at the Fermi level.", "The resistivity times λ is 19.1 × 10⁻¹⁶ Ω m² in the ab plane and 55.1 along c, with a harmonic mean of 24.4."]}, "run_times": {"this_property": ["r²SCAN single point with band energies (10 atoms, 200 k-points, bands at 50 k-points): 25 s on 4 vCPUs (AMD EPYC).", "r²SCAN single point with band energies, 6 runs (10 atoms, 200 k-points): from 12 s (bands at 105 k-points) to 45 s (bands at 616 k-points) on 16 vCPUs (AMD EPYC), summing to 3.1 min.", "BoltzTraP2, band interpolation and Boltzmann transport, 4 runs (10 atoms, 8 bands): from 3 s (252 irreducible k-points) to 6 s (616 irreducible k-points) on 4 vCPUs (AMD EPYC), summing to 19 s.", "Together these used 53 vCPU-minutes."]}}